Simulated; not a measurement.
{"series": "Ions by the loss of I from InClₙI, in the gas", "what_changes": "the number of Cl ligands, n", "about": "These values are gathered from the members' own records, and the series may have further members that aren't given here. A pair of members is compared in the methods that have both. The methods disagree on it if two put it in opposite orders, each by more than any stated margin, and it's otherwise too close to tell if one is within that margin. Signs are counted likewise. A percentage is null where the mean size is within the margin. Agreement between methods doesn't show that they're right.", "quantities": [{"quantity": "the threshold at 0 K of dissociative attachment, with the electron on what is lost, in eV", "methods_and_checks": ["A threshold is the least energy that an electron has to bring for the parts at rest, with no barrier or resonance calculated, and a negative one means that the step gives out energy. Single points in PySCF, in a triple-zeta basis with diffuse functions (quadruple zeta for CCSD(T)), on ωB97X-D3(BJ) structures, with a shared spin–orbit shift and, unless the value is vertical, zero-point energy. A member may never have been made. Each ion has the lowest form that any start reached. Other isomers weren't searched for, and may lie lower. Thresholds of attachment aren't checked against measurements."], "members": [{"member": "e⁻ + InI → In + I⁻", "ωB97M-V": 0.19, "PBE0-D3(BJ)": 0.27, "r²SCAN-D4": 0.26, "B2GP-PLYP-D3(BJ)": 0.4, "CCSD(T)": 0.2}, {"member": "e⁻ + InClI → InCl + I⁻", "ωB97M-V": -2.15, "PBE0-D3(BJ)": -2.0, "r²SCAN-D4": -1.97, "B2GP-PLYP-D3(BJ)": -2.07, "CCSD(T)": -2.21}, {"member": "e⁻ + InCl2I → InCl2 + I⁻", "ωB97M-V": -0.36, "PBE0-D3(BJ)": -0.37, "r²SCAN-D4": -0.44, "B2GP-PLYP-D3(BJ)": -0.27, "CCSD(T)": -0.33}], "agreement": {"margin": 0.05, "all methods": {"on_each_member's_sign": {"agree": 3, "disagree": 0}, "on_each_pair's_order": {"agree": 3, "disagree": 0}}, "PBE0-D3(BJ) against ωB97M-V": {"on_each_member's_sign": {"agree": 3, "disagree": 0}, "on_each_pair's_order": {"agree": 3, "disagree": 0}, "mean_difference": 0.0733, "mean_absolute_difference_as_percent_of_the_mean_size": 8.9, "mean_absolute_difference_in_changes_between_members_as_percent_of_their_mean_size": 6.8}, "r²SCAN-D4 against ωB97M-V": {"on_each_member's_sign": {"agree": 3, "disagree": 0}, "on_each_pair's_order": {"agree": 3, "disagree": 0}, "mean_difference": 0.0567, "mean_absolute_difference_as_percent_of_the_mean_size": 12.2, "mean_absolute_difference_in_changes_between_members_as_percent_of_their_mean_size": 11.1}, "B2GP-PLYP-D3(BJ) against ωB97M-V": {"on_each_member's_sign": {"agree": 3, "disagree": 0}, "on_each_pair's_order": {"agree": 3, "disagree": 0}, "mean_difference": 0.127, "mean_absolute_difference_as_percent_of_the_mean_size": 14.1, "mean_absolute_difference_in_changes_between_members_as_percent_of_their_mean_size": 5.6}, "CCSD(T) against ωB97M-V": {"on_each_member's_sign": {"agree": 3, "disagree": 0}, "on_each_pair's_order": {"agree": 3, "disagree": 0}, "mean_difference": -0.00667, "mean_absolute_difference_as_percent_of_the_mean_size": 3.7, "mean_absolute_difference_in_changes_between_members_as_percent_of_their_mean_size": 3.8}}}, {"quantity": "the threshold at 0 K of dissociative ionisation, in eV", "methods_and_checks": ["A threshold is the least energy that an electron has to bring for the parts at rest, with no barrier or resonance calculated, and a negative one means that the step gives out energy. Single points in PySCF, in a triple-zeta basis with diffuse functions (quadruple zeta for CCSD(T)), on ωB97X-D3(BJ) structures, with a shared spin–orbit shift and, unless the value is vertical, zero-point energy. A member may never have been made. Each ion has the lowest form that any start reached. Other isomers weren't searched for, and may lie lower. The check that follows covers only the members that are marked as within it. On 16 measured thresholds of dissociative ionisation (of halomethanes, three hydrides and three carbonyls), ωB97M-V is off by a mean of 0.25 eV (2.1%), which passes the limit of 3% that was set beforehand, as do its trends."], "members": [{"member": "e⁻ + InI → In⁺ + I + 2 e⁻", "ωB97M-V": 8.88, "PBE0-D3(BJ)": 9.06, "r²SCAN-D4": 9.17, "B2GP-PLYP-D3(BJ)": 9.05, "CCSD(T)": 8.89}, {"member": "e⁻ + InCl2I → InCl2⁺ + I + 2 e⁻", "ωB97M-V": 10.65, "PBE0-D3(BJ)": 10.74, "r²SCAN-D4": 10.8, "B2GP-PLYP-D3(BJ)": 10.77, "CCSD(T)": 10.73}], "agreement": {"margin": 0.05, "all methods": {"on_each_member's_sign": {"agree": 2, "disagree": 0}, "on_each_pair's_order": {"agree": 1, "disagree": 0}}, "PBE0-D3(BJ) against ωB97M-V": {"on_each_member's_sign": {"agree": 2, "disagree": 0}, "on_each_pair's_order": {"agree": 1, "disagree": 0}, "mean_difference": 0.135, "mean_absolute_difference_as_percent_of_the_mean_size": 1.4, "mean_absolute_difference_in_changes_between_members_as_percent_of_their_mean_size": 5.1}, "r²SCAN-D4 against ωB97M-V": {"on_each_member's_sign": {"agree": 2, "disagree": 0}, "on_each_pair's_order": {"agree": 1, "disagree": 0}, "mean_difference": 0.22, "mean_absolute_difference_as_percent_of_the_mean_size": 2.3, "mean_absolute_difference_in_changes_between_members_as_percent_of_their_mean_size": 7.9}, "B2GP-PLYP-D3(BJ) against ωB97M-V": {"on_each_member's_sign": {"agree": 2, "disagree": 0}, "on_each_pair's_order": {"agree": 1, "disagree": 0}, "mean_difference": 0.145, "mean_absolute_difference_as_percent_of_the_mean_size": 1.5, "mean_absolute_difference_in_changes_between_members_as_percent_of_their_mean_size": 2.8}, "CCSD(T) against ωB97M-V": {"on_each_member's_sign": {"agree": 2, "disagree": 0}, "on_each_pair's_order": {"agree": 1, "disagree": 0}, "mean_difference": 0.045, "mean_absolute_difference_as_percent_of_the_mean_size": 0.5, "mean_absolute_difference_in_changes_between_members_as_percent_of_their_mean_size": 4.0}}}, {"quantity": "the threshold at 0 K of dissociative attachment, with the electron on what remains, in eV", "methods_and_checks": ["A threshold is the least energy that an electron has to bring for the parts at rest, with no barrier or resonance calculated, and a negative one means that the step gives out energy. Single points in PySCF, in a triple-zeta basis with diffuse functions (quadruple zeta for CCSD(T)), on ωB97X-D3(BJ) structures, with a shared spin–orbit shift and, unless the value is vertical, zero-point energy. A member may never have been made. Each ion has the lowest form that any start reached. Other isomers weren't searched for, and may lie lower. Thresholds of attachment aren't checked against measurements."], "members": [{"member": "e⁻ + InI → In⁻ + I", "note": "One determinant may give only part of the spin–orbit lowering of the free In⁻, so thresholds that produce it may be too high.", "ωB97M-V": 2.87, "PBE0-D3(BJ)": 2.87, "r²SCAN-D4": 2.81, "B2GP-PLYP-D3(BJ)": 3.08, "CCSD(T)": 2.84}, {"member": "e⁻ + InCl2I → InCl2⁻ + I", "ωB97M-V": -0.75, "PBE0-D3(BJ)": -0.61, "r²SCAN-D4": -0.64, "B2GP-PLYP-D3(BJ)": -0.7, "CCSD(T)": -0.75}], "agreement": {"margin": 0.05, "all methods": {"on_each_member's_sign": {"agree": 2, "disagree": 0}, "on_each_pair's_order": {"agree": 1, "disagree": 0}}, "PBE0-D3(BJ) against ωB97M-V": {"on_each_member's_sign": {"agree": 2, "disagree": 0}, "on_each_pair's_order": {"agree": 1, "disagree": 0}, "mean_difference": 0.07, "mean_absolute_difference_as_percent_of_the_mean_size": 3.9, "mean_absolute_difference_in_changes_between_members_as_percent_of_their_mean_size": 3.9}, "r²SCAN-D4 against ωB97M-V": {"on_each_member's_sign": {"agree": 2, "disagree": 0}, "on_each_pair's_order": {"agree": 1, "disagree": 0}, "mean_difference": 0.025, "mean_absolute_difference_as_percent_of_the_mean_size": 4.7, "mean_absolute_difference_in_changes_between_members_as_percent_of_their_mean_size": 4.7}, "B2GP-PLYP-D3(BJ) against ωB97M-V": {"on_each_member's_sign": {"agree": 2, "disagree": 0}, "on_each_pair's_order": {"agree": 1, "disagree": 0}, "mean_difference": 0.13, "mean_absolute_difference_as_percent_of_the_mean_size": 7.2, "mean_absolute_difference_in_changes_between_members_as_percent_of_their_mean_size": 4.4}, "CCSD(T) against ωB97M-V": {"on_each_member's_sign": {"agree": 2, "disagree": 0}, "on_each_pair's_order": {"agree": 1, "disagree": 0}, "mean_difference": -0.015, "mean_absolute_difference_as_percent_of_the_mean_size": 0.8, "mean_absolute_difference_in_changes_between_members_as_percent_of_their_mean_size": 0.8}}}]}